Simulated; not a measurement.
{"step": "Al(N(CH3)2)(iPr-amd)* → Al(N(CH3)2)* + iPr-amd*", "abbreviations": {"iPr-amd": "N,N'-diisopropylacetamidinate, C8H17N2"}, "face": "Ni₂Al₃(10-11)", "about": "Part of a network of reactions for the thermal atomic layer deposition of Ni2Al3 on itself. The slab was cut from the crystal at rev-vdW-DF2's lattice (a = 4.023, c = 4.895 Å), and is 8.5 Å thick, with its lowest 56% of atoms held and Al outermost. In rev-vdW-DF2 it had the lowest surface energy of 27 endings of 9 low-index faces that aren't polar, each in its smallest cell, at chemical potentials midway between those of the film's equilibria with its two neighbouring solids. In rev-vdW-DF2's tests of this slab with Cl, CO and an adatom, a finer k-mesh than the energies' moved an energy of adsorption by up to 0.01 eV (0.9%), a wider cell (where the site was the same) by 0.01 eV (0.9%), and more held layers by 0.04 eV (2.9%), where the percentages are of those energies' mean size.", "method": "Plane-wave PAW DFT in our DFT code. rev-vdW-DF2 made the structures and vibrations, from starts that learned potentials proposed, and r²SCAN+rVV10, optB88-vdW and RPBE are single points on those structures. optB88-vdW is close kin to rev-vdW-DF2, so their agreement shows little, and RPBE has no dispersion, so it binds large fragments too weakly. A star marks what is adsorbed. Each fragment is alone in its cell on a clean face, where a film that grows is crowded and rough. Energies are electronic, with no zero-point energy unless they say so. The slab is Al96Ni48, with its lowest 80 atoms held, in a cell of 1.93 nm² by 27.5 Å, with a dipole correction. Its k-mesh is 2×2 shifted for structures and 3×3 for energies, which are extrapolated from a Gaussian smearing of 0.2 eV. Each energy had a search for lower electronic states. rev-vdW-DF2's also tested for a magnet, and the other methods have spin only where it found one. Wavenumbers are with the slab held still, so by the reduced mass the stretch of a bond to one of its atoms is too low, by up to about half where that atom is much the lighter. Reactants and products are each at their lowest found, and apart, from runs that aren't among those timed here. Atoms count as bonded within 1.22 times the sum of their covalent radii plus 0.1 Å, and hollows of different stacking aren't told apart.", "search": "The learned potential PET-MAD began 32 scans, and refined the lowest. Another learned potential climbed from 32 copies of the lowest tops. DFT tried 3 of the lowest paths, and a lower one may exist. Moves between sites and conformers are taken to be faster than the step. One calculator jumped between all these structures, which is the likely cause of any warning on its trajectory's energy.", "known_errors": ["Against 15 barriers of small molecules on Ru, Rh, Ir and NiAl, derived from measurements (three are those of functionals that match molecular beams, one of them RPBE), the mean absolute error was 0.41 eV (46% of the mean size) in rev-vdW-DF2, 0.50 (55%) in r²SCAN+rVV10, 0.35 (39%) in optB88-vdW and 0.16 (18%) in RPBE. On average rev-vdW-DF2 put the 7 from the gas 0.56 eV (77%) too low, the 5 splittings on the surface 0.29 eV (31%) too low and the 3 recombinations 0.28 eV (22%) too high. In rev-vdW-DF2, 29 differences between them of over 0.2 eV (0.87 on average) were 58% off, and 86% had the right sign. So rev-vdW-DF2 missed our pass mark (0.2 eV and 25%, with differences under 50% off and 85% right in sign). RPBE met it. Trends between faces are barely tested. No measured case had a halogen, a precursor or a large ligand, or was on Mo or a silicide.", "In all 26 whole reactions that were checked against tabulated enthalpies (of metal halides, carbonyls and RuO₄), all four methods put the way from the gaseous precursor to the film too far uphill, by a mean 1.6 to 1.9 eV a molecule (47% to 57% of the mean size). Their spread doesn't show this error, and how it's shared among the steps is unknown.", "A random 162 steps were searched again on PET-MAD alone, about three times as hard and from another seed. In rev-vdW-DF2 its top was over 0.1 eV lower (about 14% of a typical barrier) in 24, and that much higher in 11. Only 10 of the lower ones were converged saddles that lead to the products, and those were at most 0.5 eV lower.", "As a test of the program alone, VASP made r²SCAN+rVV10 single points on the same structures for 1099 steps of smaller fragments without spin. Its barriers differed from our DFT code's by a mean 0.004 eV (0.6% of their mean size), and by at most 0.03."], "outcome": "The top is a saddle that was converged on DFT's forces, with a negative curvature along its mode. DFT relaxations from its two sides gave the structures before and after it. Those could stop at 0.05 eV/Å, so either may be a shelf and no true minimum. It's the highest point of a path of several stages, not all of which DFT followed.", "top_above_the_reactants_eV": {"r²SCAN+rVV10": 1.47, "optB88-vdW": 1.52, "RPBE": 1.24}, "reaction_energy_eV": {"rev-vdW-DF2": -0.2, "r²SCAN+rVV10": -0.23, "optB88-vdW": -0.1, "RPBE": -0.59, "range": "0.49 eV, 175% of their mean size (0.13 eV without RPBE)", "signs": "agree"}, "rates": {"about": "By transition-state theory, at kT/h over the highest in free energy of the top and the two sides, with no tunnelling, diffusion or count of equivalent paths. Where two fragments meet, a constant is per site, and is to be multiplied by both coverages. The adsorbate's atoms vibrate harmonically on a rigid slab, with imaginary modes and those under 50 cm⁻¹ raised to that, which understates the entropy of what is loosely bound.", "°C": [200, 300, 400], "forward": {"rev-vdW-DF2_zero_point_change_to_the_top_eV": 0.03, "rev-vdW-DF2_prefactor_over_the_top_at_300_°C_per_s": "6.5e+12", "log10_rate_constant_per_s": {"rev-vdW-DF2": [-2.5, 0.2, 2.1], "r²SCAN+rVV10": [-3.3, -0.4, 1.6], "optB88-vdW": [-3.7, -0.8, 1.2], "RPBE": [-0.7, 1.7, 3.3], "range": [3.0, 2.5, 2.1], "range_without_RPBE": [1.2, 1.0, 0.9]}}, "backward": {"rev-vdW-DF2_zero_point_change_to_the_top_eV": -0.04, "rev-vdW-DF2_prefactor_over_the_top_at_300_°C_per_s": "5.8e+11", "log10_rate_constant_per_s": {"rev-vdW-DF2": [-4.8, -1.9, 0.1], "r²SCAN+rVV10": [-6.0, -2.9, -0.7], "optB88-vdW": [-5.1, -2.1, -0.1], "RPBE": [-7.2, -3.9, -1.6], "range": [2.4, 2.0, 1.7], "range_without_RPBE": [1.2, 1.0, 0.8]}}}, "in_rev-vdW-DF2": {"apart": {"Al(N(CH3)2)(iPr-amd)*": "Al to 3 Al; C to 1 Al; N to 1 Al (×2)", "Al(N(CH3)2)*": "Al to 4 Al; N to 1 Al", "iPr-amd*": "N to 1 Al (×2)"}, "along_the_path": {"before": {"eV_against_the_top_on_the_structures_mesh": -0.31, "parting_Al1–N18_Å": 2.01, "bonded": "Al to 4 Al; N to 1 Al (×2)"}, "top": {"eV_against_the_top_on_the_structures_mesh": 0.0, "parting_Al1–N18_Å": 2.3, "bonded": "Al to 4 Al; N to 1 Al (×2)"}, "after": {"eV_against_the_top_on_the_structures_mesh": -0.49, "parting_Al1–N18_Å": 3.23, "bonded": "Al to 4 Al; N to 1 Al (×3)"}}, "at_the_top": {"bonds_to_the_slab_Å": {"Al1–Al(s)": [2.52, 2.62, 2.79, 2.86], "N7–Al(s)": [2.01], "N33–Al(s)": [2.06]}, "own_bonds_Å": {"C2–C6": 1.53, "C6–N7": 1.35, "N7–C8": 1.51, "C8–C10": 1.53, "C8–C14": 1.53, "Al1–N18": 2.3, "C6–N18": 1.36, "N18–C19": 1.51, "C19–C21": 1.52, "C19–C25": 1.53, "Al1–N33": 2.02, "C29–N33": 1.48, "N33–C34": 1.48}, "bader_charge_e": -1.53, "bader_charges_e": {"Al1": 0.49, "C2": 0.01, "C6": 0.94, "N7": -1.3, "C8": 0.32, "C10": 0.0, "C14": 0.0, "N18": -1.28, "C19": 0.32, "C21": -0.02, "C25": -0.0, "C29": 0.29, "N33": -1.49, "C34": 0.28}, "work_function_eV": {"clean": 3.88, "with_it": 2.86}, "largest_move_of_a_slab_atom_Å": 0.61, "wavenumbers_cm-1": "73i 53 60 69 87 92 112 120 129 142 149 156 175 191 193 214 221 241 247 253 254 264 278 287 296 301 336 348 368 381 391 448 465 478 480 521 557 616 768 802 867 879 895 901 904 919 927 974 988 1000 1011 1072 1090 1092 1095 1110 1121 1127 1150 1163 1196 1290 1301 1311 1330 1334 1343 1352 1354 1364 1372 1375 1375 1400 1413 1413 1419 1421 1427 1428 1432 1432 1434 1438 1448 1449 1458 1470 2880 2885 2894 2905 2906 2916 2928 2936 2938 2953 2961 2968 2969 2976 2983 2989 2991 2994 2999 3004 3010 3019 3087", "structure_Å": "Al1 0.00 0.00 1.90; C2 2.99 -2.42 4.28; H3 2.44 -2.12 5.19; H4 3.93 -1.87 4.26; H5 3.24 -3.48 4.37; C6 2.21 -2.16 3.00; N7 1.74 -3.22 2.31; C8 1.31 -4.35 3.21; H9 1.28 -3.94 4.23; C10 2.25 -5.57 3.24; H11 3.31 -5.28 3.28; H12 2.01 -6.19 4.11; H13 2.11 -6.20 2.35; C14 -0.13 -4.77 2.92; H15 -0.21 -5.30 1.96; H16 -0.48 -5.47 3.70; H17 -0.80 -3.90 2.90; N18 2.02 -0.88 2.57; C19 2.73 0.15 3.41; H20 2.77 -0.23 4.44; C21 1.96 1.46 3.53; H22 0.93 1.29 3.90; H23 2.45 2.10 4.28; H24 1.91 2.03 2.59; C25 4.16 0.41 2.94; H26 4.15 0.94 1.97; H27 4.70 1.05 3.66; H28 4.73 -0.52 2.81; C29 -1.17 2.65 2.89; H30 -0.93 2.53 3.96; H31 -0.32 3.14 2.39; H32 -2.05 3.32 2.81; N33 -1.45 1.35 2.26; C34 -2.60 0.73 2.97; H35 -3.50 1.38 2.89; H36 -2.83 -0.25 2.54; H37 -2.37 0.60 4.04; Al(s) -1.05 -1.37 0.06; Al(s) 1.08 1.80 -0.04; Al(s) -1.69 1.45 0.22; Al(s) 1.74 -0.74 0.08; Al(s) 2.06 -3.53 0.36"}}, "notes": ["Whatever has over nine atoms other than H is in a wider cell than the rest. Each energy is taken against its own cell's clean slab."], "run_times": ["a search for a fragment's poses with the learned potential PET-MAD (181 atoms): 3,201 s on 16 vCPUs (Intel Xeon).", "a search for a step's saddles with the learned potential PET-MAD (181 atoms): 4,961 s on 16 vCPUs (Intel Xeon).", "rev-vdW-DF2 search for a saddle and its ends in our DFT code, with the learned potential PET-MAD choosing the steps, 2 runs (181 atoms): 2,503 to 2,951 s each on 16 vCPUs (AMD EPYC).", "rev-vdW-DF2 relaxation of a slab in our DFT code (144 atoms): 128 s on 16 vCPUs (Intel Xeon).", "rev-vdW-DF2 single point on a slab in our DFT code, with a search for lower electronic states, 2 runs (144 atoms): 99 to 707 s each on 16 vCPUs (AMD EPYC, Intel Xeon).", "r²SCAN+rVV10 single point on a slab in our DFT code, with a search for lower electronic states, 2 runs (144 to 181 atoms): 380 to 499 s each on 16 vCPUs (Intel Xeon).", "optB88-vdW single point on a slab in our DFT code, with a search for lower electronic states, 2 runs (144 to 181 atoms): 102 to 149 s each on 16 vCPUs (AMD EPYC, Intel Xeon).", "RPBE single point on a slab in our DFT code, with a search for lower electronic states, 2 runs (144 to 181 atoms): 76 to 202 s each on 16 vCPUs (AMD EPYC, Intel Xeon).", "searches for saddles and their ends with a learned potential, and not DFT (181 atoms): 16 s on one shared H100.", "a run of our DFT code that needed more memory (181 atoms): 371 s on 16 vCPUs (Intel Xeon).", "rev-vdW-DF2 single point on a slab in our DFT code, with a search for lower electronic states (181 atoms): 288 s on 32 vCPUs (AMD EPYC).", "rev-vdW-DF2 force constants of an adsorbate by finite differences in our DFT code, 7 runs (181 atoms): 1,123 to 2,413 s each on 16 vCPUs (AMD EPYC, Intel Xeon)."]}